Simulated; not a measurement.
{"material": "amorphous C₇₁Si₂₉ at 2.052 g/cm³", "nominal_atomic_percent": {"C": 71.0, "Si": 29.0}, "how_its_cells_were_made": "Learned potentials (NEPs) cooled 6 melts of about 100 atoms (starting temperature 3300 to 4000 K) at 33 to 140 K/ps, at the stated density. Of several coolings of each, the amorphous one of lowest energy was annealed by the learned potential PET-MAD. The amorphous ones were 5 from NEP89. VASP, in r²SCAN+rVV10 without spin, then relaxed each glass's atoms at 0 K. Springs hindered gas molecules from forming while it was hot. The density is an input. So fast a quench leaves far more dangling bonds than a real film has, and the composition may really crystallise or unmix.", "remarks": ["Some of these results are doubtful; see the notes after them."], "cell": "Number 5 of 5. One cell's values scatter about the glass's.", "atoms_in_the_cell": {"C": 71, "Si": 29}, "structure": {"method": "A learned potential's quench, last relaxed in r²SCAN+rVV10 by our DFT code.", "cubic_cell_side_angstrom": 11.05, "positions_angstrom": {"C": [[2.29, 2.68, 2.06], [9.19, 6.22, 6.32], [1.18, 7.73, 5.06], [5.93, 5.97, 3.67], [4.98, 9.19, 2.58], [4.75, 9.26, 3.96], [3.49, 8.65, 8.37], [3.67, 2.69, 2.31], [10.71, 1.43, 0.76], [3.79, 4.71, 3.53], [10.65, 4.39, 4.37], [5.82, 3.07, 3.23], [1.21, 1.39, 8.19], [1.03, 9.0, 5.68], [2.09, 1.69, 0.96], [8.04, 7.06, 2.64], [4.88, 10.36, 1.86], [8.53, 8.85, 6.44], [11.02, 4.78, 10.79], [6.04, 9.87, 10.81], [4.92, 10.48, 4.68], [8.1, 5.61, 11.0], [0.97, 1.19, 0.3], [8.88, 8.17, 2.69], [3.4, 1.14, 0.63], [1.05, 4.35, 10.17], [4.4, 1.64, 1.61], [8.97, 8.33, 5.24], [4.42, 3.56, 3.06], [9.18, 4.84, 6.38], [0.61, 9.99, 6.29], [5.12, 0.66, 3.87], [0.35, 5.58, 4.56], [10.74, 10.32, 9.26], [2.18, 4.04, 9.55], [2.38, 4.61, 3.54], [6.63, 6.96, 2.98], [4.77, 0.52, 2.5], [9.47, 0.97, 0.32], [1.7, 5.66, 4.17], [10.69, 8.26, 0.73], [3.86, 9.93, 8.83], [4.76, 10.13, 6.07], [6.32, 10.41, 9.46], [7.63, 10.83, 9.25], [2.94, 10.42, 9.91], [3.72, 6.99, 4.42], [8.4, 9.18, 0.45], [4.38, 8.21, 4.83], [8.61, 10.37, 4.16], [5.45, 10.75, 7.13], [5.21, 10.49, 8.5], [9.73, 7.11, 5.38], [4.36, 8.69, 6.14], [4.93, 10.39, 0.4], [9.43, 8.53, 1.29], [3.74, 0.03, 10.95], [9.95, 7.28, 9.04], [5.73, 1.88, 4.18], [4.02, 7.93, 7.3], [4.47, 5.92, 3.89], [2.3, 6.88, 4.59], [9.64, 3.97, 5.29], [7.0, 9.05, 0.54], [0.11, 3.71, 3.07], [0.02, 6.89, 5.03], [9.29, 0.95, 6.85], [1.6, 3.6, 2.9], [6.63, 0.48, 6.69], [8.83, 9.04, 3.92], [6.88, 5.73, 10.38]], "Si": [[10.25, 2.24, 2.39], [1.21, 0.33, 9.71], [3.25, 7.03, 0.47], [9.6, 5.67, 9.82], [0.91, 7.05, 1.37], [6.37, 2.17, 5.86], [8.31, 4.57, 8.07], [10.73, 5.03, 1.63], [2.43, 2.66, 8.27], [7.76, 1.12, 8.04], [9.11, 10.55, 10.29], [4.56, 6.08, 7.82], [6.79, 6.39, 8.59], [8.8, 2.28, 5.45], [8.44, 5.4, 1.77], [4.75, 3.52, 7.23], [11.01, 8.52, 9.83], [6.05, 2.71, 1.32], [2.42, 8.49, 9.91], [7.04, 4.47, 3.55], [8.69, 7.5, 7.72], [3.6, 5.27, 9.9], [5.79, 7.92, 1.59], [5.68, 4.3, 10.64], [6.61, 3.09, 8.75], [8.67, 0.98, 3.47], [8.18, 1.84, 1.37], [10.98, 0.2, 7.49], [8.19, 10.62, 6.02]]}}, "density": {"method": "It's an input.", "g_per_cm3": 2.05}, "pressure": {"method": "The static pressure at that density, in r²SCAN+rVV10 by our DFT code.", "known_error": "It was within 1.5 GPa of VASP's in 19 films. It depends on the quench, and isn't a prediction of a deposited film's stress.", "gpa": -3.7}, "thermal_conductivity": {"method": "Calculated by the harmonic theory of Allen and Feldman, in r²SCAN+rVV10 without spin, by our plane-wave PAW DFT code. That relaxed the cell's atoms again at its volume, to 0.003 eV/Å, and found its force constants by perturbation theory, at 500 eV and the k-point (¼, ¼, ¼). They were interpolated to 4×4×4 wavevectors. The long-ranged forces of the Born charges are left out in this cell, where the filled and empty levels at that k-point, which may be a defect's, lie within 0.5 eV, and the levels there are smeared by 0.05 eV. A mode's diffusivity sums its couplings to the others by the heat flux, and we gave that sum's delta function a Gaussian's standard deviation of 1.9 meV, which is four spacings of the lower half of the modes. The modes have Bose–Einstein statistics, and the structure is frozen at every temperature. Anharmonicity, the long free paths of sound waves, any electrons' heat and a film's interfaces are left out.", "known_error": "It failed its check, and can read far too low. For 17 films of silicon nitride, silicon and carbon at room temperature, it gave a median 0.7 of the measured value, and 0.4 to 1.0 for eight in ten. It told them apart no better than one constant does. Hydrogenated silicon came out at a third of the measured value, and a bulk diamond-like carbon at under a tenth. Three carbon films read 0.8 to 1.5 at room temperature, and 0.4 to 0.9 at 100 K.", "at_300_k_w_per_m_k": 0.983, "along_x_y_and_z_at_300_k_w_per_m_k": [0.954, 1.03, 0.96], "by_temperature_w_per_m_k": {"100 K": 0.39, "150 K": 0.607, "200 K": 0.771, "250 K": 0.892, "300 K": 0.983, "400 K": 1.1, "500 K": 1.18, "600 K": 1.22}}, "notes_on_the_results": {"remarks": ["1 of the 6 melts ended with crystallites or stacked layers, and is left out.", "The cells that count have small voids, as 2% of their volume lies over 2.5 Å from any atom."]}, "run_times": ["r²SCAN+rVV10 relaxation, perturbation theory and Allen–Feldman sums in our DFT code (100 atoms): 442 s on 16 vCPUs (AMD EPYC)."]}